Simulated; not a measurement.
{"formula": "CuAl2", "space_group": "I4/mcm", "property": "dilute substitutional solute", "of": {"solute": "Ti"}, "method": {"name": "r²SCAN supercell, relaxed in a fixed cell and corrected for its strain", "program": "dft", "known_error": "In pure non-magnetic metals, plain r²SCAN missed 22 measured heats of solution by 0.13 eV on average and up to 0.5, 32 changes of volume by 0.6 Å³ and up to 3.8, with transition metals' the worst, and 18 bindings with a vacancy by 0.07 eV and up to 0.2, and all three heats at saturation were 0.3 to 0.7 eV too high; no compound was checked."}, "notes": ["One atom of Ti took the place of one of Al or Cu in a supercell of 48 atoms that repeats every 9.6 Å, and the atoms were relaxed in the fixed cell. Each of two unlike sites was calculated.", "The remaining notes are on the crystal's structure and ground state.", "A real form can lie above another if it is made at high pressure or temperature. DFT can also misrank two forms, as r²SCAN puts rutile above anatase, and hcp Co above bcc."], "values": {"replaces": "Al", "heat_of_solution_from_its_element_eV": -0.43, "chemical_potential_of_the_replaced_atom_for_that_heat_from_its_element_eV": 0.0, "heat_of_solution_at_saturation_eV": 1.33, "change_of_volume_Å3_per_solute_atom": 0.9, "strongest_binding_with_a_neighbouring_vacancy_eV": 0.83, "that_vacancy_is_of": "Al"}, "structure": {"cell": {"a": 5.997, "c": 4.805}, "sites": [["Cu", "4a", 0, 0, 0.25], ["Al", "8h", 0.1594, 0.6594, 0]], "relaxed_in": "r²SCAN", "starting_structure": "a measured one from the Crystallography Open Database"}, "ground_state": {"method": "r²SCAN", "program": "dft", "energy_above_hull_meV_per_atom": 52, "magnetic_order": "none"}, "notes_on_the_results": {"notes": ["Its heat of solution on Al is −0.43 eV, counted from ω-Ti (space group P6/mmm, lower in r²SCAN than its usual form), so dissolving it gives off heat. That is for the growth of the host that favours the solute most, with a chemical potential, counted from the element at 0 K, of 0.00 eV for Al, in equilibrium with elemental Al. The heat would be 0.80 eV on Cu, in the growth that favours each. At saturation the heat on Al is 1.33 eV, with chemical potentials, counted from the elements at 0 K, of −1.76 eV for Ti and 0.00 eV for Al, in equilibrium with elemental Al and solid TiAl₃. The higher the heat at saturation, the less dissolves.", "With the Ti on Al, relaxing moves the nearest atoms: 4 Cu by 0.02 Å outwards; 3 Al by between 0.15 Å inwards and 0.47 Å outwards. The Ti ends 0.47 Å off the site, and as nearest neighbours has 9 Al at 2.70 to 3.07 Å and 4 Cu at 2.74 Å. By the cell's stress and the host's bulk modulus, each atom of Ti would swell the crystal by 0.9 Å³, or 6% of a mean atom's volume. The Ti has next to no moment.", "On Cu the Ti would change the volume by +11.5 Å³, and has 2 Cu at 2.42 Å and 8 Al at 2.65 Å.", "Its binding energy with a vacancy of Al at 2.70 Å is 0.83 eV, so they attract. There the Ti, which is on Al, moves 1.33 Å towards the empty site, which is 49% of the way. With other neighbours it is 0.00 eV for Al at 3.19 Å, −0.01 eV for Cu at 2.56 Å, −0.10 eV for Al at 3.19 Å and −0.11 eV for Al at 2.85 Å, and no more for the rest. Each is counted from the solute and the vacancy in cells of their own, with every cell corrected for its strain. A lone vacancy takes 0.64 eV on Cu and 1.35 eV on Al, in the growth for which the heat of solution is given. The vacancies' order may differ at other chemical potentials. No other form of a vacancy was sought, such as one in which another element's atom has moved in or two neighbours have bonded, and that can be much cheaper. A vacancy of Al is rare on its own, as it takes over 0.3 eV more than the cheapest. But at its best place beside the Ti it's cheaper than any lone vacancy, and no other there is over 0.3 eV cheaper still, so its binding counts.", "No site between the atoms was calculated. Each cell without a vacancy was relaxed again after the Ti had been pushed 0.3 Å off its place, so that no symmetry could hold it. That gained no more than 0.02 eV. The cells with a vacancy kept their starting symmetry. A lower form may still have been missed. Zero-point motion and the entropy of vibrations are left out.", "The remaining notes are on the crystal's structure and ground state.", "The crystal lies 52 meV per atom above another structure of this formula, one from the Materials Project in space group Fm-3m."]}, "run_times": {"this_property": ["Choice of a supercell: 2 s on 16 vCPUs (Intel Xeon).", "r²SCAN single point, 9 runs: from 9 s (6 atoms, 12×12×12 k-mesh) to 13 min (47 atoms, 3×3×3 k-mesh, spin-polarised) on 4 vCPUs, summing to 57 min.", "r²SCAN single point, 20 runs: from 26 s (47 atoms, 3×3×3 k-mesh, spin-polarised) to 2.9 min (47 atoms, 6×6×6 k-mesh) on 16 vCPUs, summing to 27 min.", "r²SCAN relaxation in a fixed cell, 22 runs (3×3×3 k-mesh): from 16 s (47 atoms, 5 steps) to 5.4 min (48 atoms, 6 steps) on 16 vCPUs, summing to 19 min.", "Together these used 16 vCPU-hours.", "Its runs, timed or not, include those on the perfect crystal, but not any shared ones behind its elements' energies and its competing phases."]}}